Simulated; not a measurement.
{"formula": "SiO2", "space_group": "P6_3/mmc", "property": "Seebeck coefficient against doping and temperature", "of": {"carriers": "holes"}, "method": {"name": "Boltzmann equation at a constant relaxation time, on HSE06's bands with spin–orbit coupling, as our own script fitted them to its levels and r²SCAN's", "program": "The DFT code and BoltzTraP2 26.3.1", "known_error": "In our only tests with gaps over 1 eV in r²SCAN, on three oxides and TiCoSb, whose gaps reach 2.2 eV, it fell short of all 14 measured coefficients, typically by a third. Our checks add no k-points between the lines that a note describes, so a value can occasionally be off by several times what they show, above all where many bands cross near an edge, as in a supercell."}, "notes": ["Each mass is that of one parabolic band with as many holes and the same conductivity or Seebeck coefficient.", "The values without an axis are for grains of all orientations side by side.", "While one sign of carrier conducts, the coefficient depends on how the relaxation time changes with energy, and not on its length. The second set of values has scattering in proportion to the density of states, which in doped crystals missed measurements by more, nearly always falling short, and sometimes had the wrong sign.", "Doping only moves the Fermi level in the static crystal's bands, which is crude at 10²¹ per cm³. Phonon drag and polarons are left out, and whether the crystal can be so doped or so heated isn't calculated.", "The remaining notes are on the crystal's structure and ground state.", "The gap in r²SCAN is typically 20 to 30% too narrow, by our tests."], "caution": "Some of these results are doubtful; see the notes after them.", "structure": {"cell": {"a": 5.234, "c": 8.541}, "sites": [["Si", "4f", "1/3", "2/3", 0.0624], ["O", "2c", "1/3", "2/3", 0.25], ["O", "6g", 0.5, 0, 0]], "relaxed_in": "r²SCAN", "starting_structure": "a calculated one from the Materials Project"}, "values": {"net_doping_per_cm3": [1e+18, 1e+19, 1e+20, 1e+21], "seebeck_coefficient_microvolt_per_K": {"300 K": [758, 559, 361, 165], "600 K": [815, 616, 418, 220], "900 K": [846, 647, 449, 250]}, "seebeck_coefficient_with_scattering_by_density_of_states_microvolt_per_K": {"300 K": [740, 542, 346, 160], "600 K": [812, 614, 416, 220], "900 K": [847, 649, 450, 253]}, "seebeck_coefficient_by_axis_microvolt_per_K": {"a": {"300 K": [747, 549, 351, 157], "600 K": [807, 609, 410, 213], "900 K": [841, 642, 444, 246]}, "c": {"300 K": [777, 579, 380, 179], "600 K": [826, 628, 430, 230], "900 K": [853, 654, 456, 256]}}, "conductivity_over_relaxation_time_1e18_per_ohm_m_s": {"300 K": [0.014, 0.14, 1.4, 14], "600 K": [0.013, 0.13, 1.3, 12], "900 K": [0.012, 0.12, 1.2, 11]}, "conductivity_over_relaxation_time_by_axis_1e18_per_ohm_m_s": {"a": {"300 K": [0.014, 0.14, 1.4, 13], "600 K": [0.012, 0.12, 1.2, 11], "900 K": [0.01, 0.1, 1.0, 10]}, "c": {"300 K": [0.015, 0.15, 1.5, 15], "600 K": [0.015, 0.15, 1.5, 15], "900 K": [0.014, 0.14, 1.4, 14]}}, "fermi_level_below_the_valence_band_top_eV": {"300 K": [-0.17, -0.11, -0.05, 0.03], "600 K": [-0.38, -0.26, -0.14, -0.01], "900 K": [-0.61, -0.43, -0.25, -0.06]}, "conductivity_mass_in_electron_masses": {"300 K": [2.0, 2.0, 2.0, 2.1], "600 K": [2.2, 2.2, 2.2, 2.3], "900 K": [2.4, 2.4, 2.4, 2.5]}, "seebeck_mass_in_electron_masses": {"300 K": [7.7, 7.7, 7.7, 7.0], "600 K": [6.0, 6.0, 6.0, 5.7], "900 K": [5.1, 5.1, 5.1, 4.9]}, "highest_power_factor_over_relaxation_time_1e10_W_per_m_K2_s": {"300 K": 37, "600 K": 59, "900 K": 71}, "doping_at_that_power_factor_per_cm3": {"300 K": 9e+20, "600 K": 1e+21, "900 K": 1e+21}, "seebeck_coefficient_at_that_power_factor_microvolt_per_K": {"300 K": 175, "600 K": 220, "900 K": 250}, "gap_of_these_bands_eV": 7.16}, "ground_state": {"method": "r²SCAN", "program": "dft", "energy_above_hull_meV_per_atom": 24, "magnetic_order": "none"}, "notes_on_the_results": {"notes": ["The bands are r²SCAN's, corrected by a fit to HSE06's own levels at 39 k-points. Near the edges the fit misses a point that is left out of it by about 1 meV, on average.", "The bands have a gap of 7.16 eV, against a gap of 6.05 eV in r²SCAN with spin–orbit coupling.", "Within 0.3 eV of their top, the valence bands have maxima at Γ (one valley), at A (one valley, 0.01 eV lower), at Γ (one valley, 0.02 eV lower) and at Γ (one valley, 0.03 eV lower). Valleys with a barrier of under 15 meV between them count as one. Where two bands cross, the interpolation can make the crossing look like a valley.", "The sums count the calculated bands' states within 1.2 eV of the band edges, with BoltzTraP2's limit on the Fermi function's argument (fd._FD_XMAX) set to 60. For the second set, our script finds the mean squared velocity at each energy in bins of 0.005 meV, on up to eight randomly shifted k-meshes.", "BoltzTraP2 interpolated the bands from 253 k-points that symmetry leaves distinct, and misses further points near the edges by about 1 meV. The crystal's lattice planes lie up to 8.5 Å apart, so each k-point near a band edge was put on a line of 20 across the zone, at right angles to those planes. As a check, the sums were repeated with lines of half as many, and with a Fourier series that is smoother from one line to the next, each time with other random shifts. That changes the given tables of Seebeck coefficients and conductivities by 2% or less, with a coefficient's size taken as at least 86 μV/K and at most 500.", "The highest power factor is sought among the dopings of 10¹⁷ to 10²¹ per cm³ that give the coefficient the carriers' own sign, and leave the Fermi level within 0.5 eV of the gap. At 600 and 900 K it is still rising at one of those limits.", "The remaining notes are on the crystal's structure and ground state.", "The crystal lies 24 meV per atom above another structure of this formula, a measured one (COD 9005017) in space group P3_221."]}, "run_times": {"this_property": ["r²SCAN+SOC single point with band energies, 4 runs (12 atoms, 75 k-points): from 4 s (bands at 8 k-points) to 12 s (bands at 61 k-points) on 16 vCPUs (AMD EPYC), summing to 32 s.", "Gaussian-process model of a hybrid's correction to the bands, 3 runs: 1 s each on 4 vCPUs (Intel Xeon), summing to 3 s.", "HSE06+SOC single point with band energies, 2 runs (12 atoms, 48 k-points, light settings): 69 s (bands at 13 k-points) and 95 s (bands at 18 k-points) on 16 vCPUs (AMD EPYC).", "r²SCAN+SOC single point with band energies (12 atoms, 75 k-points, bands at 192 k-points): 36 s on 16 vCPUs (Intel Xeon).", "BoltzTraP2, band interpolation and Boltzmann transport, 3 runs (12 atoms, 8 bands): from 29 s (138 irreducible k-points) to 41 s (253 irreducible k-points) on 4 vCPUs (AMD EPYC), summing to 1.7 min.", "BoltzTraP2, band interpolation and search for valleys (12 atoms, 8 bands, 67 irreducible k-points): 4 s on 4 vCPUs (AMD EPYC).", "Together these used 69 vCPU-minutes."]}}